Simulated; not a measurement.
{"formula": "YMnSi2", "space_group": "P2_1/m", "property": "electric field gradients and quadrupole couplings", "method": {"name": "r²SCAN", "program": "dft", "known_error": "In our tests on 74 crystals, none a known magnet or with a U, 83 quadrupole couplings lay typically 10% from the measured ones, but small ones can be far off, and in four salts with nearly degenerate d orbitals Fe's Mössbauer splittings were mostly 1.6 to 3 times too large."}, "notes": ["The gradients are for atoms at rest. Vzz is the tensor's principal value of largest size. A coupling is the size of eQVzz/h, for the isotope's tabulated quadrupole moment Q (Stone, IAEA, INDC(NDS)-0833, 2021). A site's number counts its element's sites in the structure's order.", "The gradients are those of the magnetic state, whose order, uneven filling of the orbitals or slight distortion can give a site a gradient or an asymmetry that the structure's symmetry forbids. Where it makes a site's atoms differ, the largest is given. An NQR line leaves out the hyperfine field of that order, which would split it.", "The remaining notes are on the crystal's structure and ground state.", "r²SCAN can give a metal moments that are too large, or that the real one lacks, and can choose the wrong order."], "caution": "Some of these results are doubtful; see the notes after them.", "values": {"sites": {"Y": {"Vzz_1e21_V_per_m2": 2.46, "asymmetry": 0.69}, "Mn": {"Vzz_1e21_V_per_m2": -4.03, "asymmetry": 0.78, "Vzz_axis": "along a", "isotope": "55Mn", "quadrupole_coupling_size_MHz": 32.2, "highest_NQR_line_MHz": 8.83}, "Si1": {"Vzz_1e21_V_per_m2": 1.7, "asymmetry": 0.74}, "Si2": {"Vzz_1e21_V_per_m2": -2.57, "asymmetry": 0.41}}}, "structure": {"cell": {"a": 4.491, "b": 3.792, "c": 8.274, "beta": 98.83}, "sites": [["Y", "2e", 0.0598, 0.25, 0.1947], ["Mn", "2e", 0.3913, 0.25, 0.6136], ["Si", "2e", 0.4653, 0.25, 0.9099], ["Si", "2e", 0.8575, 0.25, 0.5303]], "relaxed_in": "r²SCAN", "starting_structure": "a calculated one from the Alexandria database"}, "ground_state": {"method": "r²SCAN", "program": "dft", "energy_above_hull_meV_per_atom": 7, "magnetic_order": "antiferromagnetic"}, "notes_on_the_results": {"notes": ["By Löwdin's projections, Mn's d orbitals hold 5.91 electrons, and dxy + dx²−y² − (dxz + dyz)/2 − dz² is −0.10, with z along the axis of Vzz. These counts move charge from anions to cations, so they compare only between sites with like neighbours, and to about 0.03 electron. A positive imbalance makes Vzz more positive, but uneven p orbitals, which aren't counted, often outweigh it.", "At Y, Si1 and Si2, a coarser mesh of k-points may change the gradient by up to a quarter, or by 0.04 × 10²¹ V/m² where it is small.", "The remaining notes are on the crystal's structure and ground state.", "The crystal lies 7 meV per atom above another structure of this formula, one built by analogy with a form of SmMnSi₂, in space group Cmcm."]}, "run_times": {"this_property": ["r²SCAN single point with electric field gradients, 2 runs (16 atoms, spin-polarised): 48 s (330 k-points) and 2.8 min (700 k-points) on 16 vCPUs (Intel Xeon).", "r²SCAN single point (16 atoms, 336 k-points, spin-polarised): 71 s on 16 vCPUs (Intel Xeon).", "Together these used 76 vCPU-minutes."]}}